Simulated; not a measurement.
{"formula": "K2Sm2IrO7", "space_group": "R-3c", "property": "Mössbauer parameters", "of": {"nucleus": "193Ir"}, "method": {"name": "r²SCAN", "program": "our DFT code", "known_error": "These runs use our DFT code's usual PAW data, as the ground state did."}, "notes": ["The hyperfine field rests on the calculated magnetic order, leaves out its orbital and dipolar parts, which can be as large, and isn't given as a value. It has hardly been tested at this nucleus, and may be several times off.", "Spin–orbit coupling is left out, which can move the gradients at and beside Ir. In our tests it moved some heavy elements' by next to nothing, and Bi's in Bi₂Se₃ by over half.", "The gradients are those of the magnetic state, whose order, uneven filling of the orbitals or slight distortion can give a site a gradient or an asymmetry that the structure's symmetry forbids.", "The gradient at Ir depends on how its open d shell is filled, which spin–orbit coupling, left out here, can change. In our tests on four salts of Fe with nearly degenerate d orbitals, the splittings were mostly 1.6 to 3 times too large.", "The remaining notes are on the crystal's structure and ground state.", "Sm is calculated as trivalent, with its 4f electrons held in the core, so their moment and levels are left out. Its PAW file is pslibrary's, regenerated with an added f projector that was set by agreement with VASP.", "Sm's empty 4f level may really lie below the conduction band, and narrow the gap.", "The ground state's values with spin–orbit coupling are our DFT code's without it, plus the changes that VASP finds in r²SCAN, since our DFT code can't add it with our PAW files that hold 4f electrons in the core.", "The magnetic orders were compared without spin–orbit coupling, which is strong on Ir, and can change which is lowest.", "r²SCAN can choose the wrong magnetic order, or give one to a crystal that really has none."], "caution": "The crystal's structure or ground state is in some doubt; see the notes after the results.", "structure": {"cell": {"a": 5.635, "c": 37.738}, "sites": [["K", "12c", 0, 0, 0.0869], ["Sm", "12c", 0, 0, 0.191], ["Ir", "6b", 0, 0, 0], ["O", "6a", 0, 0, 0.25], ["O", "36f", 0.0121, 0.4226, 0.1938]], "relaxed_in": "r²SCAN", "starting_structure": "a calculated one from the Materials Project"}, "values": {"sites": {"Ir": {"isomer_shift_mm_per_s": 1.07, "quadrupole_splitting_mm_per_s": 1.15, "Vzz_1e21_V_per_m2": 7.46, "asymmetry": 0.03, "Vzz_axis": "along c", "contact_hyperfine_field_T": null}}}, "ground_state": {"method": "r²SCAN", "program": "our DFT code", "energy_above_hull_meV_per_atom": 0, "magnetic_order_without_4f_moments": "antiferromagnetic"}, "notes_on_the_results": {"notes": ["The parameters are for atoms at rest. Velocities are for the γ ray of 73 keV. The splitting has the sign of eQVzz, for the ground level's tabulated quadrupole moment Q of +751 mb (Stone, IAEA, INDC(NDS)-0833, 2021).", "At Ir the calculation gives a contact hyperfine field of size 83.1 T.", "By Löwdin's projections in our DFT code, Ir's d orbitals hold 6.56 electrons, and dxy + dx²−y² − (dxz + dyz)/2 − dz² is −0.10, with z along the axis of Vzz. These counts move charge from anions to cations, so they compare only between sites with like neighbours, and to about 0.03 electron. A positive imbalance makes Vzz more positive, but uneven p orbitals, which aren't counted, often outweigh it.", "The isomer shift is against Ir metal, from the density at the nucleus by a straight line that is fitted to the measured shifts of 7 sites. So few sites make the known error itself unsure, and five of them are complex ions, which we calculated in salts of our own choice. Any hyperfine field from the 4f moments of Sm is left out.", "The remaining notes are on the crystal's structure and ground state.", "Without a U, the gap in r²SCAN of a compound with moments on an open d shell can be several times too narrow."]}, "run_times": {"this_property": ["Our DFT code, r²SCAN single point with electric field gradients (48 atoms, 72 k-points, spin-polarised): 1.8 min on 16 vCPUs (Intel Xeon).", "Our DFT code, r²SCAN single point (48 atoms, 72 k-points, spin-polarised): 1.8 min on 16 vCPUs (AMD EPYC).", "Together these used 57 vCPU-minutes."]}}